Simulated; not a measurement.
{"formula": "C15H19NO5", "space_group": "P-1", "property": "refractive index and optical absorption", "method": {"name": "r²SCAN+rVV10 by independent particles, moved to HSE06's gap, without excitons, local fields, phonons or spin–orbit coupling", "program": "dft", "known_error": "In our tests on three crystals of molecules or rare-gas atoms the refractive index was 6 to 9% too high, partly because their relaxed cells are denser than the measured ones."}, "notes": ["Local fields, which are strong in a molecule or a molecular ion, would lower the index most along its bonds, and can halve the birefringence, though they hardly changed a carbonate's.", "The onsets rest on HSE06's gap, which is too narrow in such crystals, and leave out excitons, which lower a real edge and so take back much of that error, or reverse it. In our two tests, that gap lay 0.3 and 0.4 eV above the measured edge of absorption.", "Coordinates of k are in the reciprocal axes of the conventional cell.", "The remaining notes are on the crystal's structure and ground state.", "In a crystal of molecules, the gap in r²SCAN+rVV10 was typically 35 to 45% narrower than by G₀W₀ in our tests."], "values": {"refractive_index_at_long_wavelengths": 1.7, "electronic_permittivity": 2.88, "refractive_index_at_589_nm": 1.73, "refractive_index_at_589_nm_by_polarisation": {"nearly perpendicular to the bc plane": 1.55, "at 44° from c": 1.79, "at 44° from b": 1.85}, "birefringence_at_long_wavelengths": 0.258, "birefringence_at_589_nm": 0.303, "abbe_number": 23, "onset_of_direct_absorption_at_1_per_μm_eV": 3.64, "onset_above_band_gap_eV": 0.01, "onset_of_direct_absorption_at_10_per_μm_eV": 4.01, "direct_absorption_at_589_nm_per_μm": 0, "efficiency_of_an_ideal_solar_cell_0.5_μm_thick_by_direct_absorption_percent": 0.5}, "structure": {"cell": {"a": 7.055, "b": 7.186, "c": 15.199, "alpha": 90.18, "beta": 86.51, "gamma": 62.31}, "sites": [["C", "2i", 0.0172, 0.4849, 0.2781], ["C", "2i", 0.0605, 0.8558, 0.6214], ["C", "2i", 0.1429, 0.1177, 0.4205], ["C", "2i", 0.1663, 0.4969, 0.1359], ["C", "2i", 0.2023, 0.3696, 0.6773], ["C", "2i", 0.2013, 0.6261, 0.067], ["C", "2i", 0.2068, 0.4066, 0.3361], ["C", "2i", 0.2166, 0.808, 0.0875], ["C", "2i", 0.2301, 0.5515, 0.9797], ["C", "2i", 0.2491, 0.4491, 0.5904], ["C", "2i", 0.2657, 0.6532, 0.5942], ["C", "2i", 0.2613, 0.9154, 0.0205], ["C", "2i", 0.2689, 0.6599, 0.912], ["C", "2i", 0.2837, 0.8402, 0.9342], ["C", "2i", 0.2905, 0.1781, 0.3631], ["H", "2i", 0.0318, 0.8716, 0.6932], ["H", "2i", 0.0113, 0.353, 0.2452], ["H", "2i", 0.0913, 0.9869, 0.6032], ["H", "2i", 0.0994, 0.2027, 0.4846], ["H", "2i", 0.1284, 0.4635, 0.5454], ["H", "2i", 0.1682, 0.514, 0.3935], ["H", "2i", 0.2054, 0.2175, 0.664], ["H", "2i", 0.1975, 0.8633, 0.1555], ["H", "2i", 0.2235, 0.4069, 0.9659], ["H", "2i", 0.2391, 0.9518, 0.4349], ["H", "2i", 0.2759, 0.0552, 0.0351], ["H", "2i", 0.291, 0.6045, 0.8439], ["H", "2i", 0.3227, 0.6725, 0.5278], ["H", "2i", 0.3381, 0.4159, 0.2978], ["H", "2i", 0.3905, 0.6351, 0.6375], ["H", "2i", 0.3634, 0.2502, 0.7808], ["H", "2i", 0.3416, 0.0786, 0.3027], ["H", "2i", 0.4015, 0.324, 0.5615], ["H", "2i", 0.4372, 0.1353, 0.3971], ["O", "2i", 0.0499, 0.6086, 0.2074], ["O", "2i", 0.2377, 0.3075, 0.1264], ["O", "2i", 0.3208, 0.9017, 0.7868], ["O", "2i", 0.3666, 0.3406, 0.734], ["O", "2i", 0.3524, 0.1063, 0.8828], ["N", "2i", 0.3221, 0.9562, 0.8628]], "relaxed_in": "r²SCAN+rVV10", "starting_structure": "a measured one from the Crystallography Open Database"}, "ground_state": {"method": "r²SCAN+rVV10", "program": "dft", "energy_above_hull_meV_per_atom": 244, "magnetic_order": "none"}, "notes_on_the_results": {"notes": ["Every transition is moved up by 1.15 eV, which makes the least direct gap 3.63 eV, as in HSE06. That is also its band gap.", "The transition across r²SCAN+rVV10's least direct gap, at the zone-boundary point k = (0.5, 0.5, 0), is weak: its Kane energy 2|p|²/m is 0.04 eV, as a mean over polarisations. That is summed over the 2 transitions within about 0.03 eV of the lowest. The first transition at that point whose mean Kane energy is 1 eV or more lies 2.80 eV higher.", "Some polarisation reaches 1 per μm at 3.63 eV, and at 4.16 eV all of them do, a spread of 0.53 eV. The first polarisation lies at 40° from b and the last nearly perpendicular to the bc plane, 81° apart. In between, the strongest absorption falls back to 1.4 per μm, at 3.80 eV.", "Up to 11 eV, the mean ε₂, smoothed by 0.1 eV, has peaks of 1.7 at 4.4 eV, 1.1 at 5.6 eV, 2.0 at 6.6 eV and 0.91 at 8.4 eV.", "The remaining notes are on the crystal's structure and ground state.", "Its volume ends 8% smaller than in the measured structure from which it began. The calculation leaves out thermal and zero-point expansion."]}, "run_times": {"this_property": ["HSE06 single point with band energies (80 atoms, 18 k-points, bands at 7 k-points): 99 s on 32 vCPUs (Intel Xeon).", "r²SCAN+rVV10 single point with independent-particle optics (80 atoms, 32 k-points, 16-point k-mesh for the optics, 291 bands, k·p interpolation between the k-points): 37 s on 16 vCPUs (AMD EPYC).", "r²SCAN+rVV10 single point with independent-particle optics (80 atoms, 32 k-points, 1 k-point for the optics, 100 empty bands): 58 s on 16 vCPUs (Intel Xeon).", "Together these used 78 vCPU-minutes."]}}